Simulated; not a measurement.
{"formula": "Ca2TiTaN4", "space_group": "P2/m", "property": "relaxed structure and formation energy", "method": {"name": "r²SCAN", "program": "dft", "known_error": "On compounds other than oxides and halides in our tests, it missed measured formation enthalpies by 0.06 eV per atom and volumes by 1.6% on average. Its competing phases and elements may have used any of our builds. Put on one zero, their energies agreed within 0.13 meV per atom in nine of ten, but about one magnetic run in fifty ended in another state."}, "notes": ["A learned potential took the relaxation's first steps, and DFT finished it. No distortion of lower symmetry was looked for, except any that an order of spins or orbitals brings, so the crystal may be unstable against one.", "The values with spin–orbit coupling rest on a further run, with no atom moved. All the others leave it out.", "The hull is built from a list of measured and predicted phases of these elements, in the same method. Most of those were relaxed by a learned potential and then loosely by DFT, which in a few left the potential's cell as it was.", "In our tests the cohesive energies of 22 transition metals missed by 0.4 eV per atom on average, and a compound carries its elements' errors in proportion.", "The states at the Fermi level are averaged over about 0.1 eV.", "A label such as Ca1 counts that element's sites, in the structure's order.", "Through its 6 N, Ca1 shares edges with 6 Ca, 4 Ti and 2 Ta, and corners with 6 Ta. Through its 6 N, Ca2 shares edges with 6 Ca, 2 Ti and 4 Ta, and corners with 6 Ti. Through its 6 N, Ti shares edges with 6 Ca, 2 Ti and 4 Ta, and corners with 6 Ca. Through its 6 N, Ta shares edges with 6 Ca, 4 Ti and 2 Ta, and corners with 6 Ca.", "The formation energy is relative to fcc Ca, ω-Ti (lower in r²SCAN than its usual form), bcc Ta and N₂ molecules.", "Our list of phases has no other structure of this formula, so none was compared."], "values": {"formation_energy_eV_per_atom": -1.558, "energy_above_hull_meV_per_atom": 37, "cohesive_energy_eV_per_atom": 6.05, "band_gap_eV": 0.0, "states_at_fermi_level_per_eV_per_atom": 0.23, "unenhanced_sommerfeld_coefficient_mJ_per_K2_per_mol_of_atoms": 0.54, "density_g_per_cm3": 6.43, "volume_Å3_per_atom": 11.78, "magnetic_order": "none", "formation_energy_with_spin_orbit_eV_per_atom": -1.556, "band_gap_with_spin_orbit_eV": 0.0, "states_at_fermi_level_with_spin_orbit_per_eV_per_atom": 0.23, "dimensions_of_bonding": 3, "is_polar": false, "nearest_neighbours_Å": {"Ta–N": 2.13, "Ti–N": 2.15, "Ca–N": 2.41}, "neighbours": {"Ca1": "6 N (4 at 2.42 and 2 at 2.44 Å) [CaN₆ octahedron, angles 81 to 99°]", "Ca2": "6 N (2 at 2.41 and 4 at 2.42 Å) [CaN₆ octahedron, angles 81 to 99°]", "Ti": "6 N (4 at 2.15 and 2 at 2.16 Å), 4 Ta at 3.14 Å and 2 Ti at 3.15 Å [TiN₆ octahedron, angles 86 to 94°]", "Ta": "6 N (2 at 2.13 and 4 at 2.15 Å), 4 Ti at 3.14 Å and 2 Ta at 3.15 Å [TaN₆ octahedron, angles 86 to 94°]", "N1": "1 Ta at 2.13 Å, 2 Ti at 2.15 Å and 3 Ca (2 at 2.42 and 1 at 2.44 Å)", "N2": "2 Ta at 2.15 Å, 1 Ti at 2.16 Å and 3 Ca (1 at 2.41 and 2 at 2.42 Å)"}, "shortest_distances_of_other_pairs_Å": {"Ca–Ca": 3.14, "Ca–Ti": 3.29, "Ca–Ta": 3.29}, "lowest_mixture_of_other_formulas": [{"formula": "Ca2TaN3", "space_group": "Cmc2_1", "share_of_atoms": 0.75, "formation_energy_eV_per_atom": -1.48, "structure_is_by_analogy": true}, {"formula": "TiN", "space_group": "Fm-3m", "share_of_atoms": 0.25, "formation_energy_eV_per_atom": -1.943, "structure_is_from": "the Materials Project"}], "energy_above_that_mixture_meV_per_atom": 37}, "structure": {"cell": {"a": 5.443, "b": 3.149, "c": 5.793, "beta": 108.28}, "sites": [["Ca", "1a", 0, 0, 0], ["Ca", "1e", 0.5, 0.5, 0], ["Ti", "1f", 0, 0.5, 0.5], ["Ta", "1g", 0.5, 0, 0.5], ["N", "2m", 0.2379, 0, 0.7068], ["N", "2n", 0.2648, 0.5, 0.29]], "relaxed_in": "r²SCAN", "before_relaxation": {"source": "a calculated one from the Alexandria database", "space_group": "P2/m", "cell": {"a": 5.477, "b": 3.166, "c": 5.82, "beta": 108.29}, "sites": [["Ca", "1a", 0, 0, 0], ["Ca", "1e", 0.5, 0.5, 0], ["Ti", "1f", 0, 0.5, 0.5], ["Ta", "1g", 0.5, 0, 0.5], ["N", "2m", 0.2375, 0, 0.7071], ["N", "2n", 0.265, 0.5, 0.2897]]}}, "notes_on_the_results": {"notes": ["No lower state came from starting with parallel or opposed spins."]}, "run_times": {"relaxation_and_ground_state": ["The learned potential PET-MAD, first guess at the structure, which DFT may not use (8 atoms): 16 s on 4 vCPUs (AMD EPYC).", "r²SCAN single point, 8 runs (8 atoms): from 8 s (336 k-points, light settings) to 14 s (336 k-points, spin-polarised, light settings) on 4 vCPUs (AMD EPYC), summing to 86 s.", "r²SCAN single point, 6 runs: from 7 s (8 atoms, 936 k-points) to 51 s (16 atoms, 180 k-points, spin-polarised, light settings) on 16 vCPUs, summing to 1.7 min.", "r²SCAN relaxation (8 atoms, 384 k-points, 6 steps): 12 s on 16 vCPUs (AMD EPYC).", "r²SCAN single point with band energies (8 atoms, 480 k-points, bands at 612 k-points): 10 s on 16 vCPUs (AMD EPYC).", "r²SCAN single point with density of states (8 atoms, 250 k-points, 2,000-point k-mesh for the density of states): 8 s on 16 vCPUs (AMD EPYC).", "r²SCAN+SOC single point with density of states (8 atoms, 250 k-points, 2,000-point k-mesh for the density of states): 34 s on 16 vCPUs (AMD EPYC).", "Together these used 51 vCPU-minutes."]}}